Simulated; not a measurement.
{"formula": "La3V2N6", "space_group": "I4/mmm", "property": "dilute substitutional solute", "of": {"solute": "O", "on_the_site_of": "N"}, "method": {"name": "r²SCAN supercell, relaxed in a fixed cell and corrected for its strain", "program": "dft", "known_error": "In pure non-magnetic metals, plain r²SCAN missed 22 measured heats of solution by 0.13 eV on average and up to 0.5, 32 changes of volume by 0.6 Å³ and up to 3.8, with transition metals' the worst, and 18 bindings with a vacancy by 0.07 eV and up to 0.2, and all three heats at saturation were 0.3 to 0.7 eV too high; no compound was checked."}, "notes": ["One atom of O took the place of one of N in a supercell of 99 atoms that repeats every 11.7 Å, and the atoms were relaxed in the fixed cell. Each of two unlike sites was calculated.", "An element's sites are numbered in the order in which the structure lists them."], "structure": {"cell": {"a": 3.898, "c": 20.021}, "sites": [["La", "2a", 0, 0, 0], ["La", "4e", 0, 0, 0.1774], ["V", "4e", 0, 0, 0.3964], ["N", "4e", 0, 0, 0.3071], ["N", "8g", 0, 0.5, 0.0872]], "relaxed_in": "r²SCAN", "starting_structure": "a measured one from the Crystallography Open Database"}, "values": {"replaces": "N", "site": ["N", "8g", 0, 0.5, 0.0872], "heat_of_solution_from_its_element_eV": -4.99, "chemical_potential_of_the_replaced_atom_for_that_heat_from_its_element_eV": -1.93, "heat_of_solution_at_saturation_eV": 0.33, "change_of_volume_Å3_per_solute_atom": -0.1}, "ground_state": {"method": "r²SCAN", "program": "dft", "energy_above_hull_meV_per_atom": 0, "magnetic_order": "none"}, "notes_on_the_results": {"notes": ["Its heat of solution on N2 is −4.99 eV, counted from O₂ molecules, so dissolving it gives off heat. That is for the growth of the host that favours the solute most, with a chemical potential, counted from the element at 0 K, of −1.93 eV for N, in equilibrium with solid La₂VN₃ (structure by analogy) and solid VN from the Materials Project. The heat would be −4.64 eV on N1. At saturation the heat on N2 is 0.33 eV, with chemical potentials, counted from the elements at 0 K, of −5.31 eV for O and −1.93 eV for N, in equilibrium with solid La₂VN₃ (structure by analogy), solid La₂O₃ from the Materials Project and solid VN from the Materials Project. That heat depends on how stable solid La₂VN₃ really is, for which only a predicted structure was used. The higher the heat at saturation, the less dissolves there. The other elements' sites weren't calculated, and may be cheaper.", "With the O on N2, relaxing moves the nearest atoms: 2 V by 0.11 Å outwards. The O stays on the site, and as nearest neighbours has 2 V at 2.09 Å. By the cell's stress and the host's bulk modulus, each atom of O would hardly change the crystal's volume, by −0.1 Å³. This state has no moments, and no run started with one on the solute.", "On N1 the O would change the volume by +0.3 Å³, and has 1 V at 2.04 Å.", "No site between the atoms was calculated. Each cell was relaxed again after the O had been pushed 0.3 Å off its place, so that no symmetry could hold it. That gained no more than 0.02 eV. A lower form may still have been missed. Zero-point motion and the entropy of vibrations are left out."]}, "run_times": {"this_property": ["Choice of a supercell: 3 s on 16 vCPUs (AMD EPYC).", "r²SCAN single point, 3 runs (11 atoms, 1,125 k-points): 18 to 25 s each on 4 vCPUs (AMD EPYC), summing to 64 s.", "r²SCAN single point, 4 runs (99 atoms): from 84 s (16 k-points, spin-polarised) to 5.0 min (5×5×5 k-mesh, spin-polarised) on 16 vCPUs (AMD EPYC), summing to 11 min.", "r²SCAN relaxation in a fixed cell, 7 runs (99 atoms, 16 k-points): from 34 s (4 steps) to 5.0 min (spin-polarised, 6 steps) on 16 vCPUs (AMD EPYC), summing to 13 min.", "Together these used 6.6 vCPU-hours.", "Its runs, timed or not, include those on the perfect crystal, but not any shared ones behind its elements' energies and its competing phases."]}}